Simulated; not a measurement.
{"formula": "Sr2LaZn2", "space_group": "P4/mbm", "property": "relaxed structure and formation energy", "method": {"name": "r²SCAN", "program": "dft", "known_error": "On alloys and other crystals with few anions or none in our tests, it missed measured formation enthalpies by 0.05 eV per atom and volumes by 1.5% on average. Its competing phases and elements may have used any of our builds. Put on one zero, their energies agreed within 0.13 meV per atom in nine of ten, but about one magnetic run in fifty ended in another state."}, "notes": ["A learned potential took the relaxation's first steps, and DFT finished it. No distortion of lower symmetry was looked for, except any that an order of spins or orbitals brings, so the crystal may be unstable against one.", "The hull is built from a list of measured and predicted phases of these elements, in the same method. Most of those were relaxed by a learned potential and then loosely by DFT, which in a few left the potential's cell as it was.", "The states at the Fermi level are averaged over about 0.1 eV.", "The formation energy is relative to fcc Sr (ferromagnetic in r²SCAN, unlike the real metal; the moments lower that metal by about 8 meV per Sr atom), double hcp La and hcp Zn.", "Our list of phases has no other structure of this formula, so none was compared."], "values": {"formation_energy_eV_per_atom": -0.14, "energy_above_hull_meV_per_atom": 100, "cohesive_energy_eV_per_atom": 2.23, "band_gap_eV": 0.0, "states_at_fermi_level_per_eV_per_atom": 0.74, "unenhanced_sommerfeld_coefficient_mJ_per_K2_per_mol_of_atoms": 1.74, "density_g_per_cm3": 4.54, "volume_Å3_per_atom": 32.54, "magnetic_order": "none", "dimensions_of_bonding": 3, "is_polar": false, "nearest_neighbours_Å": {"Zn–Zn": 2.51, "La–Zn": 3.15, "Sr–Zn": 3.51}, "neighbours": {"Sr": "6 Zn (4 at 3.51 and 2 at 3.56 Å), 5 Sr (1 at 3.83 and 4 at 4.10 Å) and 4 La at 3.93 Å", "La": "4 Zn at 3.15 Å and 8 Sr at 3.93 Å [cuboctahedron]", "Zn": "1 Zn at 2.51 Å, 2 La at 3.15 Å and 6 Sr (4 at 3.51 and 2 at 3.56 Å)"}, "lowest_mixture_of_other_formulas": [{"formula": "LaZn2", "space_group": "Imma", "share_of_atoms": 0.6, "formation_energy_eV_per_atom": -0.4, "structure_is_from": "the Materials Project"}, {"formula": "Sr", "share_of_atoms": 0.4}], "energy_above_that_mixture_meV_per_atom": 100}, "structure": {"cell": {"a": 7.827, "c": 5.311}, "sites": [["Sr", "4g", 0.1729, 0.6729, 0], ["La", "2b", 0, 0, 0.5], ["Zn", "4h", 0.3865, 0.8865, 0.5]], "relaxed_in": "r²SCAN", "before_relaxation": {"source": "a calculated one from the Alexandria database", "space_group": "P4/mbm", "cell": {"a": 7.839, "c": 5.363}, "sites": [["Sr", "4g", 0.1741, 0.6741, 0], ["La", "2b", 0, 0, 0.5], ["Zn", "4h", 0.3834, 0.8834, 0.5]]}}, "notes_on_the_results": {"notes": ["No lower state came from starting with parallel or opposed spins. The first, coarse run had moments, which died in the relaxation."]}, "run_times": {"relaxation_and_ground_state": ["The learned potential PET-MAD, first guess at the structure, which DFT may not use (10 atoms): 18 s on 4 vCPUs (AMD EPYC).", "r²SCAN single point, 7 runs (10 atoms): from 11 s (144 k-points, light settings) to 22 s (144 k-points, spin-polarised, light settings) on 4 vCPUs (AMD EPYC), summing to 1.9 min.", "r²SCAN single point, 3 runs (20 atoms, 72 k-points, spin-polarised, light settings): 10 to 18 s each on 16 vCPUs, summing to 44 s.", "r²SCAN relaxation, 2 runs (10 atoms, 128 k-points, spin-polarised, 4 steps): 14 to 19 s each on 16 vCPUs (AMD EPYC).", "r²SCAN single point with band energies (10 atoms, 144 k-points, bands at 93 k-points): 16 s on 16 vCPUs (AMD EPYC).", "Together these used 34 vCPU-minutes."]}}